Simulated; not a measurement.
{"formula": "Bi3AsS6", "space_group": "Cmc2_1", "property": "Seebeck coefficient against doping and temperature", "of": {"carriers": "holes"}, "method": {"name": "Boltzmann equation at a constant relaxation time, on HSE06's bands with spin–orbit coupling, as our own script fitted them to its levels and r²SCAN's", "program": "The DFT code and BoltzTraP2 26.3.1", "known_error": "In our only tests with gaps over 1 eV in r²SCAN, on three oxides and TiCoSb, whose gaps reach 2.2 eV, it fell short of all 14 measured coefficients, typically by a third. Our checks add no k-points between the lines that a note describes, so a value can occasionally be off by several times what they show, above all where many bands cross near an edge, as in a supercell."}, "notes": ["Each mass is that of one parabolic band with as many holes and the same conductivity or Seebeck coefficient. Those are of the holes alone, and count the undoped crystal's own among them.", "The values without an axis are for grains of all orientations side by side.", "While one sign of carrier conducts, the coefficient depends on how the relaxation time changes with energy, and not on its length. The second set of values has scattering in proportion to the density of states, which in doped crystals missed measurements by more, nearly always falling short, and sometimes had the wrong sign.", "The highest power factor is sought among the dopings of 10¹⁷ to 10²¹ per cm³ that give the coefficient the carriers' own sign, and leave the Fermi level within 0.5 eV of the gap.", "Doping only moves the Fermi level in the static crystal's bands, which is crude at 10²¹ per cm³. Phonon drag and polarons are left out, and whether the crystal can be so doped or so heated isn't calculated.", "The remaining notes are on the crystal's structure and ground state.", "Without spin–orbit coupling, the gap in r²SCAN+rVV10 of a compound of Pb, Bi or Po can be far wider than the real one, as it is in PbTe and Bi₂Te₃.", "With spin–orbit coupling a gap in r²SCAN+rVV10 is usually too narrow, so it needn't be nearer the real one than the gap without."], "caution": "Some of these results are doubtful; see the notes after them.", "structure": {"cell": {"a": 10.864, "b": 13.618, "c": 6.904}, "sites": [["Bi", "4a", 0, 0.1069, 0], ["Bi", "8b", 0.192, 0.3888, 0.025], ["As", "4a", 0, 0.3324, 0.5966], ["S", "4a", 0, 0.2688, 0.2079], ["S", "4a", 0, 0.4721, 0.8176], ["S", "8b", 0.1556, 0.2451, 0.7356], ["S", "8b", 0.169, 0.0266, 0.2393]], "relaxed_in": "r²SCAN+rVV10", "starting_structure": "a calculated one from the Alexandria database"}, "values": {"net_doping_per_cm3": [1e+18, 1e+19, 1e+20, 1e+21], "seebeck_coefficient_microvolt_per_K": {"300 K": [661, 463, 267, 84], "600 K": [722, 524, 326, 129], "900 K": [731, 555, 357, 158]}, "seebeck_coefficient_with_scattering_by_density_of_states_microvolt_per_K": {"300 K": [620, 422, 230, 66], "600 K": [697, 498, 301, 112], "900 K": [702, 535, 338, 142]}, "seebeck_coefficient_by_axis_microvolt_per_K": {"a": {"300 K": [647, 449, 253, 89], "600 K": [732, 534, 338, 155], "900 K": [731, 579, 382, 190]}, "b": {"300 K": [658, 460, 264, 78], "600 K": [713, 514, 316, 115], "900 K": [731, 541, 342, 141]}, "c": {"300 K": [675, 477, 281, 94], "600 K": [735, 537, 339, 140], "900 K": [730, 567, 369, 170]}}, "conductivity_over_relaxation_time_1e18_per_ohm_m_s": {"300 K": [0.022, 0.21, 2.1, 18], "600 K": [0.018, 0.18, 1.7, 15], "900 K": [0.015, 0.14, 1.4, 13]}, "conductivity_over_relaxation_time_by_axis_1e18_per_ohm_m_s": {"a": {"300 K": [0.0095, 0.094, 0.91, 6.9], "600 K": [0.0075, 0.075, 0.74, 6.6], "900 K": [0.0069, 0.067, 0.66, 6.3]}, "b": {"300 K": [0.038, 0.38, 3.8, 32], "600 K": [0.03, 0.3, 2.9, 25], "900 K": [0.024, 0.23, 2.3, 19]}, "c": {"300 K": [0.017, 0.17, 1.7, 16], "600 K": [0.015, 0.15, 1.5, 14], "900 K": [0.014, 0.13, 1.3, 12]}}, "undoped_seebeck_coefficient_microvolt_per_K": {"600 K": 11, "900 K": 28}, "undoped_seebeck_coefficient_with_scattering_by_density_of_states_microvolt_per_K": {"600 K": -214, "900 K": -141}, "undoped_seebeck_coefficient_by_axis_microvolt_per_K": {"a": {"600 K": -490, "900 K": -294}, "b": {"600 K": 740, "900 K": 484}, "c": {"600 K": -357, "900 K": -184}}, "undoped_conductivity_over_relaxation_time_1e18_per_ohm_m_s": {"600 K": 2.6e-05, "900 K": 0.0032}, "undoped_conductivity_over_relaxation_time_by_axis_1e18_per_ohm_m_s": {"a": {"600 K": 1.8e-05, "900 K": 0.0023}, "b": {"600 K": 2.8e-05, "900 K": 0.0034}, "c": {"600 K": 3.1e-05, "900 K": 0.0039}}, "undoped_carriers_of_each_sign_per_cm3": {"600 K": 720000000000000.0, "900 K": 1.1e+17}, "fermi_level_below_the_valence_band_top_eV": {"300 K": [-0.14, -0.08, -0.01, 0.08], "600 K": [-0.33, -0.21, -0.09, 0.06], "900 K": [-0.54, -0.36, -0.18, 0.03]}, "conductivity_mass_in_electron_masses": {"300 K": [1.3, 1.3, 1.3, 1.5], "600 K": [1.6, 1.6, 1.6, 1.9], "900 K": [2.0, 2.0, 2.0, 2.2]}, "seebeck_mass_in_electron_masses": {"300 K": [3.7, 3.7, 3.6, 3.0], "600 K": [2.9, 2.9, 2.9, 2.5], "900 K": [2.5, 2.5, 2.5, 2.2]}, "highest_power_factor_over_relaxation_time_1e10_W_per_m_K2_s": {"300 K": 19, "600 K": 29, "900 K": 33}, "doping_at_that_power_factor_per_cm3": {"300 K": 3e+20, "600 K": 5e+20, "900 K": 7e+20}, "seebeck_coefficient_at_that_power_factor_microvolt_per_K": {"300 K": 166, "600 K": 184, "900 K": 191}, "gap_of_these_bands_eV": 1.39}, "ground_state": {"method": "r²SCAN+rVV10", "program": "dft", "energy_above_hull_meV_per_atom": 89, "magnetic_order": "none"}, "notes_on_the_results": {"notes": ["The bands are r²SCAN's, corrected by a fit to HSE06's own levels at 35 k-points. Near the edges the fit misses a point that is left out of it by about 5 meV, on average.", "The bands have a gap of 1.39 eV, against a gap of 1.11 eV in r²SCAN with spin–orbit coupling.", "Within 0.3 eV of their top, the valence bands have maxima at a point near k = (0.5, 0.5, 0.15) (4 valleys, in one spin–orbit branch), at the zone-boundary point k = (0.5, 0.5, 0) (2 valleys, in one spin–orbit branch, 0.01 eV lower), at a point near k = (0.46, 0, 0.5) (2 valleys, 0.14 eV lower) and at a point near k = (0, 1, 0.23) (2 valleys, 0.23 eV lower). Here k is in the reciprocal axes of the conventional cell. Valleys with a barrier of under 15 meV between them count as one. Where the coupling parts the spins, a valley that is named for a point may lie beside it. Where two bands cross, the interpolation can make the crossing look like a valley.", "The sums count the calculated bands' states within 1.2 eV of the band edges, with BoltzTraP2's limit on the Fermi function's argument (fd._FD_XMAX) set to 60. For the second set, our script finds the mean squared velocity at each energy in bins of 0.005 meV, on up to eight randomly shifted k-meshes.", "BoltzTraP2 interpolated the bands from 3,716 k-points that symmetry leaves distinct, and misses further points near the edges by about 1 meV. The crystal's lattice planes lie up to 8.5 Å apart, so each k-point near a band edge was put on a line of 16 across the zone, at right angles to those planes. As a check, the sums were repeated with lines of half as many, with other random shifts. That changes the given tables of Seebeck coefficients and conductivities by 1% or less, with a coefficient's size taken as at least 86 μV/K and at most 500.", "The undoped crystal's own electrons and holes change the coefficient by 10 μV/K or more up to 10¹⁸ per cm³ at 900 K, and the second set's often at heavier doping and lower temperature too. Those values hang on the gap, and on giving electrons and holes the same relaxation time.", "The undoped values hang on the gap, and the coefficient above all on the assumption that electrons and holes have the same relaxation time. At 600 and 900 K the two sets disagree even in its sign, so the bands alone don't settle it. At 600 K they hold only for a perfect crystal, since a real one's defects can outnumber so few carriers. At 300 K so few carriers cross the gap that they aren't given."]}, "run_times": {"this_property": ["r²SCAN single point, 2 runs (20 atoms): 20 s (24 k-points) and 80 s (90 k-points) on 4 vCPUs (AMD EPYC).", "r²SCAN single point with band energies, 3 runs (20 atoms, 24 k-points): from 19 s (bands at 35 k-points) to 24 s (bands at 41 k-points) on 16 vCPUs (AMD EPYC), summing to 62 s.", "r²SCAN single point with band energies (20 atoms, 24 k-points, bands at 8 k-points): 25 s on 4 vCPUs (AMD EPYC).", "r²SCAN+SOC single point with band energies, 10 runs (20 atoms, 24 k-points): from 38 s (bands at 5 k-points) to 3.1 min (bands at 65 k-points) on 16 vCPUs, summing to 18 min.", "Gaussian-process model of a hybrid's correction to the bands, 3 runs: 4 to 5 s each on 4 vCPUs (AMD EPYC), summing to 13 s.", "HSE06+SOC single point with band energies, 3 runs (20 atoms, 8 k-points, light settings): from 4.9 min (bands at 9 k-points) to 5.5 min (bands at 12 k-points) on 32 vCPUs (Intel Xeon), summing to 16 min.", "r²SCAN+SOC single point with band energies, 44 runs (20 atoms, 24 k-points): from 99 s to 9.3 min (both of those: bands at 75 k-points) on 16 vCPUs (Intel Xeon), summing to 2.9 h.", "BoltzTraP2, band interpolation and Boltzmann transport, 2 runs (20 atoms, 30 bands): 71 s (1,728 irreducible k-points) and 2.5 min (3,716 irreducible k-points) on 4 vCPUs.", "BoltzTraP2, band interpolation and search for valleys (20 atoms, 30 bands, 401 irreducible k-points): 11 s on 4 vCPUs (Intel Xeon).", "Together these used 61 vCPU-hours."]}}